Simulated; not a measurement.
{"formula": "CaNiGe", "space_group": "C2/m", "property": "relaxed structure and formation energy", "method": {"name": "r²SCAN", "program": "dft", "known_error": "On alloys and other crystals with few anions or none in our tests, it missed measured formation enthalpies by 0.05 eV per atom and volumes by 1.5% on average. Its competing phases and elements may have used any of our builds. Put on one zero, their energies agreed within 0.13 meV per atom in nine of ten, but about one magnetic run in fifty ended in another state."}, "notes": ["A learned potential took the relaxation's first steps, and DFT finished it. No distortion of lower symmetry was looked for, except any that an order of spins or orbitals brings, so the crystal may be unstable against one.", "The hull is built from a list of measured and predicted phases of these elements, in the same method. Most of those were relaxed by a learned potential and then loosely by DFT, which in a few left the potential's cell as it was.", "In our tests the cohesive energies of 22 transition metals missed by 0.4 eV per atom on average, and a compound carries its elements' errors in proportion.", "The states at the Fermi level are averaged over about 0.1 eV.", "The formation energy is relative to fcc Ca, ferromagnetic fcc Ni and diamond Ge."], "values": {"formation_energy_eV_per_atom": -0.564, "energy_above_hull_meV_per_atom": 21, "cohesive_energy_eV_per_atom": 4.1, "band_gap_eV": 0.0, "states_at_fermi_level_per_eV_per_atom": 0.48, "unenhanced_sommerfeld_coefficient_mJ_per_K2_per_mol_of_atoms": 1.14, "density_g_per_cm3": 4.77, "volume_Å3_per_atom": 19.88, "magnetic_order": "none", "dimensions_of_bonding": 3, "is_polar": false, "nearest_neighbours_Å": {"Ni–Ge": 2.27, "Ca–Ni": 2.78}, "neighbours": {"Ca": "5 Ni at 2.78 to 3.39 Å, 7 Ge at 3.17 to 3.42 Å and 2 Ca at 3.55 and 3.62 Å", "Ni": "3 Ge (2 at 2.27 and 1 at 2.36 Å), 2 Ni at 2.56 Å and 5 Ca at 2.78 to 3.39 Å", "Ge": "3 Ni (2 at 2.27 and 1 at 2.36 Å) and 7 Ca at 3.17 to 3.42 Å"}, "shortest_distances_of_other_pairs_Å": {"Ge–Ge": 3.6}, "lowest_mixture_of_other_formulas": [{"formula": "Ca3Ni4Ge4", "space_group": "I-43m", "share_of_atoms": 0.524, "formation_energy_eV_per_atom": -0.574, "structure_is_from": "Alexandria"}, {"formula": "Ca2Ni3Ge2", "space_group": "Pmma", "share_of_atoms": 0.333, "formation_energy_eV_per_atom": -0.512, "structure_is_from": "the Materials Project"}, {"formula": "Ca2Ge", "space_group": "Pnma", "share_of_atoms": 0.143, "formation_energy_eV_per_atom": -0.723, "structure_is_from": "the Materials Project"}], "energy_above_that_mixture_meV_per_atom": 11}, "structure": {"cell": {"a": 11.152, "b": 4.106, "c": 5.364, "beta": 103.74}, "sites": [["Ca", "4i", 0.1097, 0, 0.3089], ["Ni", "4i", 0.2025, 0, 0.8717], ["Ge", "4i", 0.3868, 0, 0.1987]], "relaxed_in": "r²SCAN", "before_relaxation": {"source": "a calculated one from the Alexandria database", "space_group": "C2/m", "cell": {"a": 11.139, "b": 4.152, "c": 5.396, "beta": 103.26}, "sites": [["Ca", "4i", 0.1112, 0, 0.3111], ["Ni", "4i", 0.2029, 0, 0.8709], ["Ge", "4i", 0.3903, 0, 0.1959]]}}, "notes_on_the_results": {"notes": ["The crystal lies 21 meV per atom above another structure of this formula, one from Alexandria in space group P2_1/c. That structure has a formation energy of −0.585 eV per atom and 19.2 Å³ per atom, and is listed with 12 atoms in its primitive cell. On its own mesh of k-points, that structure's gap is zero in r²SCAN.", "Another structure of this formula, one from the Materials Project in space group P4/nmm, lies 1 meV per atom above the crystal, which counts as a tie, and its volume is about 4% smaller.", "No lower state came from starting with parallel or opposed spins."]}, "run_times": {"relaxation_and_ground_state": ["The learned potential PET-OMat, first guess at the structure, which DFT may not use (6 atoms): 7 s on 4 vCPUs (Intel Xeon).", "r²SCAN single point, 9 runs (6 atoms): from 10 s (360 k-points, light settings) to 31 s (360 k-points, spin-polarised, light settings) on 4 vCPUs (Intel Xeon), summing to 2.7 min.", "r²SCAN single point, 4 runs (12 atoms, spin-polarised, light settings): from 10 s to 14 s (both of those: 180 k-points) on 16 vCPUs, summing to 45 s.", "r²SCAN relaxation (6 atoms, 360 k-points, 6 steps): 13 s on 16 vCPUs (AMD EPYC).", "r²SCAN single point with band energies (6 atoms, 360 k-points, bands at 516 k-points): 25 s on 16 vCPUs (Intel Xeon).", "Together these used 33 vCPU-minutes."]}}